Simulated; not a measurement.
{"material": "amorphous Si₉₅Al₅ oxynitride with 37% N", "nominal_atomic_percent": {"Al": 1.88, "N": 23.12, "O": 39.38, "Si": 35.63}, "how_its_cells_were_made": "The learned potential PET-MAD-S 1.6 cooled 6 melts of about 104 atoms (starting temperature 3800 to 4400 K) at 84 to 96 K/ps, with its pressure corrected to DFT's, to 45% of their starting temperature, and then to 300 K in a few ps. VASP, in r²SCAN+rVV10 without spin, then relaxed each glass's atoms and volume at 0 K. Springs kept the hot anions from pairing. So fast a quench leaves more disorder than a real glass has, and the composition may really crystallise or unmix.", "cell": "Number 3 of 6. One cell's values scatter about the glass's.", "atoms_in_the_cell": {"Al": 2, "N": 24, "O": 41, "Si": 37}, "structure": {"method": "A learned potential's quench, last relaxed in r²SCAN+rVV10 by our DFT code.", "cubic_cell_side_angstrom": 10.913, "positions_angstrom": {"Al": [[4.03, 2.7, 1.66], [2.2, 3.75, 10.67]], "N": [[0.13, 0.35, 0.85], [4.59, 9.83, 2.84], [2.95, 7.47, 2.96], [2.16, 3.19, 8.8], [8.29, 4.96, 9.82], [10.89, 4.65, 9.04], [4.51, 0.48, 5.53], [6.6, 0.72, 3.25], [2.29, 2.35, 0.9], [9.44, 5.39, 4.26], [4.46, 5.07, 3.63], [10.5, 10.03, 5.75], [1.55, 5.09, 3.92], [3.92, 1.28, 2.87], [0.13, 1.47, 7.63], [9.87, 2.71, 10.79], [8.95, 3.37, 7.97], [0.59, 3.86, 6.41], [1.76, 6.01, 8.1], [1.18, 8.58, 0.88], [7.47, 5.27, 2.04], [2.95, 2.92, 4.98], [8.39, 2.9, 3.36], [5.38, 0.62, 0.58]], "O": [[1.14, 9.45, 3.51], [4.27, 5.06, 8.94], [0.17, 2.91, 4.02], [10.66, 9.8, 9.7], [1.61, 0.66, 4.84], [0.24, 7.17, 2.98], [1.81, 0.67, 9.64], [3.88, 4.14, 0.49], [10.16, 0.57, 3.59], [9.38, 9.15, 0.88], [4.36, 4.6, 6.3], [2.77, 10.62, 0.81], [10.24, 4.76, 2.09], [5.62, 7.23, 2.57], [4.69, 0.65, 8.62], [10.77, 7.24, 9.76], [9.5, 1.8, 5.77], [6.45, 4.59, 7.77], [7.75, 7.25, 0.23], [2.87, 7.34, 6.03], [4.1, 9.32, 7.2], [6.89, 5.93, 4.6], [5.93, 5.48, 10.81], [5.5, 2.87, 9.88], [4.93, 8.21, 4.87], [8.85, 10.9, 7.73], [2.68, 1.08, 7.13], [7.11, 0.91, 9.42], [9.64, 8.39, 7.68], [6.46, 10.29, 7.32], [8.25, 0.86, 1.12], [1.31, 8.58, 7.94], [6.93, 9.53, 1.28], [5.85, 3.0, 4.66], [5.8, 3.09, 2.07], [5.2, 6.91, 7.21], [0.32, 7.31, 5.93], [1.66, 5.43, 10.9], [7.71, 9.33, 9.61], [8.75, 7.84, 5.25], [8.44, 5.82, 6.85]], "Si": [[4.98, 0.33, 3.84], [10.88, 9.57, 0.43], [10.88, 5.66, 3.34], [8.01, 4.8, 8.06], [10.07, 0.36, 6.82], [8.79, 4.54, 2.86], [1.27, 4.37, 7.94], [5.59, 1.25, 9.87], [10.21, 2.85, 6.99], [1.72, 0.89, 0.35], [4.96, 4.36, 10.23], [9.56, 3.79, 9.62], [6.82, 0.21, 1.57], [10.83, 8.53, 8.78], [4.52, 8.23, 3.27], [7.95, 8.82, 0.24], [1.38, 8.22, 2.44], [8.37, 6.24, 5.28], [7.47, 5.68, 0.26], [7.52, 10.52, 8.53], [6.66, 2.46, 3.29], [5.05, 5.33, 7.55], [2.95, 1.27, 5.54], [9.7, 1.31, 0.58], [4.88, 10.74, 7.18], [4.45, 3.82, 4.89], [10.01, 8.39, 6.1], [1.73, 1.61, 8.35], [6.15, 5.82, 3.13], [4.33, 7.97, 6.34], [9.72, 2.04, 4.08], [4.05, 0.06, 1.65], [0.83, 5.98, 9.65], [1.58, 7.27, 7.0], [1.37, 3.63, 4.87], [2.97, 5.89, 3.48], [0.44, 10.59, 4.34]]}}, "density": {"method": "The volume that VASP's r²SCAN+rVV10 gave after the learned potential's quench.", "known_error": "It was 4% from the measured density (root mean square) in 45 oxide glasses and dense films.", "g_per_cm3": 2.66}, "thermal_conductivity": {"method": "Calculated by the harmonic theory of Allen and Feldman, in r²SCAN+rVV10 without spin, by our plane-wave PAW DFT code. That relaxed the cell's atoms again at its volume, to 0.003 eV/Å, and found its force constants by perturbation theory, at 500 eV and Γ. They were interpolated to 4×4×4 wavevectors, with the long-ranged forces of the Born charges. A mode's diffusivity sums its couplings to the others by the heat flux, and we gave that sum's delta function a Gaussian's standard deviation of 1.6 meV, which is four spacings of the lower half of the modes. The modes have Bose–Einstein statistics, and the structure is frozen at every temperature. Anharmonicity, the long free paths of sound waves, any electrons' heat and a film's interfaces are left out.", "known_error": "It usually reads low, and it failed its check on films. For about 55 bulk oxide glasses at room temperature, it gave a median 0.8 of the measured value, and 0.65 to 1.1 for eight in ten. About a quarter of those were measured as diffusivities, which we multiplied by our own heat capacities. For 19 oxide and nitride films the median was 0.8 too, but that range was 0.5 to 1.6, and it predicted the changes between one laboratory's films no better than assuming none. In–Zn and In–Ga–Zn oxides read 0.45 to 0.75, and no oxide of Hf or Zr could be checked. Other temperatures are nearly unchecked, and the cold values can be much lower still, as Si₃N₄'s was at 100 K.", "at_300_k_w_per_m_k": 1.06, "along_x_y_and_z_at_300_k_w_per_m_k": [1.08, 1.2, 0.902], "by_temperature_w_per_m_k": {"100 K": 0.447, "150 K": 0.676, "200 K": 0.843, "250 K": 0.967, "300 K": 1.06, "400 K": 1.19, "500 K": 1.27, "600 K": 1.32}}, "dielectric_response": {"method": "Perturbation theory in r²SCAN+rVV10 by our DFT code, on a shifted 2×2×2 mesh, with the ions' part from the harmonic modes at Γ. One soft mode can dominate that part in a cell.", "known_error": "These weren't themselves checked against measurements. In 356 oxide cells both constants were a median 2% above those of a method in VASP, whose static constant erred by about 25% against measured oxides. That one was 1.6 to 1.8 times too high for five of nine films with much La or Zr, and only 0.4 to 0.6 of the four highest measured constants, those of Nb₂O₅, SrTa₂O₆, LaLuO₃ and a bismuth borate.", "electronic_dielectric_constant": 2.92, "static_dielectric_constant": 5.8, "mean_born_charges_e": {"Al": 2.67, "N": -2.13, "O": -1.79, "Si": 3.22}}, "run_times": ["r²SCAN+rVV10 relaxation, perturbation theory with a field and Allen–Feldman sums in our DFT code (104 atoms): 400 s on 16 vCPUs (AMD EPYC)."]}